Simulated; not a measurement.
{"formula": "Hg2Ga2IBr", "space_group": "Pmc2_1", "property": "orbital make-up of the electronic states", "method": {"name": "r²SCAN+rVV10, with Löwdin's projections of the states", "program": "our DFT code", "known_error": "In our tests on 61 crystals, our DFT code and VASP agreed within 0.05 eV on a centre and 1 point on a share nine times in ten, but another choice of orbitals often changes a share by 10 to 60% of itself, and typically moves a centre by 0.1 eV, or by 0.3 for an early metal's d and 0.7 for a metal's p."}, "notes": ["Our DFT code projects the states on free atoms' orbitals, made orthogonal by Löwdin's method, and our own script averages over energy, so counts and shares are approximate.", "A shell's centre is the mean energy of the middle 80% of its filled states, over all its element's atoms, and its marks are the means around their 10% and 90% points. Its count includes its share of the bonds, so a formally empty shell has one too.", "Energies are from the valence-band top, and states are counted down to −17 eV. A shell may have gaps between its marks, so its centre is a mean and needn't be a level. Weight in a distant band can pull a mark far out, and the centre too.", "The shares of the highest filled and the lowest empty state are means over any states that are degenerate with them. Those within 0.3 eV can differ, since a flatter band nearby can outweigh that state.", "The rest of the states lies in shells that aren't named, such as most elements' outer s, or in no orbital, as between the atoms. At the lowest empty state it is so large that the named shells are a poor description. Most metals' empty p shells aren't projected on, so their neighbours' counts and shares take in part of that weight.", "These states are calculated without spin–orbit coupling, which would split Br 4p, Hg 5d and I 5p.", "The remaining notes are on the crystal's structure and ground state.", "With spin–orbit coupling a gap in r²SCAN+rVV10 is usually too narrow, so it needn't be nearer the real one than the gap without."], "caution": "The crystal's structure or ground state is in some doubt; see the notes after the results.", "values": {"filled_shells": {"Hg 5d": {"electrons_per_atom": 10.0, "centre_eV": -6.85, "lower_mark_eV": -7.4, "upper_mark_eV": -6.3}, "Ga 4s": {"electrons_per_atom": 1.9, "centre_eV": -4.66, "lower_mark_eV": -7.6, "upper_mark_eV": -0.9}, "Ga 4p": {"electrons_per_atom": 1.4, "centre_eV": null, "lower_mark_eV": null, "upper_mark_eV": -1.4}, "I 5p": {"electrons_per_atom": 5.1, "centre_eV": -3.44, "lower_mark_eV": -6.0, "upper_mark_eV": -1.5}, "Br 4p": {"electrons_per_atom": 5.3, "centre_eV": -3.6, "lower_mark_eV": -5.6, "upper_mark_eV": -2.1}}, "shares_within_0.3_eV_of_the_valence_band_top_percent": {"Ga 4s": 32, "Ga 4p": 17, "Br 4p": 12, "I 5p": 11, "Hg 5d": 1, "the rest": 26}, "shares_within_0.3_eV_of_the_conduction_band_bottom_percent": {"Ga 4p": 51, "Br 4p": 6, "I 5p": 2, "Ga 4s": 1, "Hg 5d": 1, "the rest": 39}, "shares_of_the_highest_filled_state_percent": {"Ga 4s": 34, "Br 4p": 15, "Ga 4p": 13, "I 5p": 8, "Hg 5d": 1, "the rest": 29}, "shares_of_the_lowest_empty_state_percent": {"Ga 4p": 47, "Br 4p": 7, "Ga 4s": 1, "I 5p": 1, "the rest": 44}}, "structure": {"cell": {"a": 4.334, "b": 9.259, "c": 9.037}, "sites": [["Hg", "2a", 0, 0.1385, 0], ["Hg", "2b", 0.5, 0.1825, 0.242], ["Ga", "2a", 0, 0.1607, 0.462], ["Ga", "2b", 0.5, 0.5031, 0.6741], ["I", "2a", 0, 0.5001, 0.918], ["Br", "2b", 0.5, 0.1819, 0.6716]], "relaxed_in": "r²SCAN+rVV10", "starting_structure": "a calculated one from the Alexandria database"}, "ground_state": {"method": "r²SCAN+rVV10", "program": "our DFT code", "energy_above_hull_meV_per_atom": 123, "magnetic_order": "none"}, "notes_on_the_results": {"notes": ["Part of Ga 4p lies far down, among the s bands, which pull its lower mark down to −11.9 eV, and can pull its centre too, which comes out at −4.37 eV, so neither is given as a value.", "The remaining notes are on the crystal's structure and ground state.", "Started from a learned potential's guess instead, DFT relaxes the crystal into another form, with space group Pmc2_1 and 28.81 Å³ per atom, which is 26 meV per atom lower, and which the energy above the hull doesn't count.", "At its size, the gap in r²SCAN+rVV10 is typically 20 to 40% too narrow, by our tests, and can be under half the real one."]}, "run_times": {"this_property": ["Our DFT code, r²SCAN+rVV10 single point with density of states (12 atoms, 112 k-points, 468-point k-mesh for the density of states): 1.8 min on 16 vCPUs (Intel Xeon)."]}}